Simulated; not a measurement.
{"formula": "AgGaP2Se6", "space_group": "P-31c", "property": "point defect", "of": {"defect": "Ag vacancy"}, "method": {"name": "HSE06 supercell at one k-point, with the atoms held where r²SCAN+rVV10 left them after a search in PBEsol, and corrected for its size", "program": "VASP 6.6.1, with our DFT code for the band gap and the permittivities, and pydefect 0.10.1 for the correction", "known_error": "This sort of defect wasn't checked systematically, but donors' levels deeper than 0.1 eV were 0.3 eV from measured ones on average, and anion vacancies' 0.5 eV; it binds localised holes less deeply than our study in r²SCAN, by up to 2 eV in the widest gaps."}, "notes": ["Charges from +3 to −1 were calculated, in a supercell of 60 atoms whose images lie 11.0 Å apart. There, at one mean-value k-point, away from Γ, VASP relaxed eleven defect structures with PBEsol, and then, with r²SCAN+rVV10, the best at each charge that the defect held. A relaxation stops, often at its first step in the second functional, once it is predicted to gain under 4 meV more in the first or 8 meV in the second, and that gain is counted. One that runs out of steps may have up to 50 meV left. The size correction (after Kumagai and Oba) uses a static permittivity of 6.4 to 18.6 by axis.", "The remaining notes are on the crystal's structure and ground state.", "A real form can lie above another if it is made at high pressure or temperature. DFT can also misrank two forms, as r²SCAN puts rutile above anatase, and hcp Co above bcc.", "r²SCAN+rVV10 puts Cu's and Ag's filled d levels too high, so such a compound's gap is typically 0.6 to 1.1 eV too narrow, and can close."], "caution": "Some of these results are doubtful; see the notes after them.", "values": {"host_band_gap_eV": 1.36, "stable_charges": [0, -1], "further_charges_may_be_stable": true, "transition_levels": [{"charges": "0/-1", "above_valence_band_eV": null, "below_conduction_band_eV": null}]}, "structure": {"cell": {"a": 6.372, "c": 13.404}, "sites": [["Ag", "2c", "1/3", "2/3", 0.25], ["Ga", "2a", 0, 0, 0.25], ["P", "4f", "1/3", "2/3", 0.6665], ["Se", "12i", 0.0171, 0.32, 0.6222]], "relaxed_in": "r²SCAN+rVV10", "starting_structure": "a measured one from the Crystallography Open Database"}, "ground_state": {"method": "r²SCAN+rVV10", "program": "our DFT code", "energy_above_hull_meV_per_atom": 6, "magnetic_order": "none"}, "notes_on_the_results": {"notes": ["VASP then ran HSE06 on two of the defect's structures and on the perfect cell, with the atoms held. Those are the states that were stable in r²SCAN or might become so, and the hybrid hasn't tested any other charge. The valence-band top is the perfect cell's highest level, moved by r²SCAN's step from its k-point to the true top, and the gap of 1.4 eV is HSE06's by our DFT code.", "A carrier is widely spread in the hybrid. In so small a cell its exchange with itself and the size correction then make its level too deep, so that isn't settled. In our tests such acceptors came out 0.15 to 0.35 eV deeper than measured.", "As the Fermi level rises through the gap, the defect's charge goes from 0 to −1. (0/−1) isn't settled, and came out 0.31 eV above the valence-band top and 1.05 eV below the conduction-band bottom. No positive state was found to be stable in the gap (but no starting structure put a second hole into the first one's distortion).", "Counting from the valence-band top, the study from r²SCAN+rVV10's energies, in the same gap, has (0/−1) at 0.50 eV. That study's energy at a charge of 0 isn't plain r²SCAN's, whose self-interaction tends to spread a carrier. The trapped hole's energy is taken from its orbital, as calculated in the same structure without that carrier.", "At a charge of 0, with one unpaired electron and 78% of the atoms' spin on one Ag and four Se, its 6 nearest Se (at first 2.85 Å away) move about 0.05 Å inwards. At a charge of −1, its 6 nearest Se (at first 2.85 Å away) move about 0.05 Å inwards.", "At a charge of 0 a carrier has a wide orbital, which in so small a cell gains up to 0.09 eV too much by exchange with itself, so it may be bound that much less. With self-interaction taken out, the study in r²SCAN traps a hole 0.50 eV from the valence-band top, at a charge of 0. Methods can differ by half an eV or more on such a carrier, even on one structure.", "The remaining notes are on the crystal's structure and ground state.", "The crystal lies 6 meV per atom above another structure of this formula, a measured one (COD 1509346) in space group Pbca."]}, "run_times": {"this_property": ["Our DFT code, r²SCAN single point, 2 runs (20 atoms): 14 s (32 k-points) and 25 s (108 k-points) on 4 vCPUs (AMD EPYC).", "Our DFT code, r²SCAN single point with band energies, 3 runs (20 atoms, 75 k-points): from 13 s (bands at 33 k-points) to 18 s (bands at 54 k-points) on 16 vCPUs (AMD EPYC), summing to 44 s.", "Our DFT code, HSE06 single point with band energies (20 atoms, 48 k-points, bands at 2 k-points): 2.4 min on 32 vCPUs (AMD EPYC).", "Our DFT code, r²SCAN single point with band energies (20 atoms, 48 k-points, bands at 4 k-points): 22 s on 4 vCPUs (AMD EPYC).", "Our DFT code, r²SCAN DFPT Γ-point phonons, permittivity and Born charges with their ground state (20 atoms, 75 k-points, 147-point k-mesh for the density and further k-points of its own for the field's response): 2.8 min on 16 vCPUs (AMD EPYC).", "pydefect, finite-size charge corrections, 23 runs: 2 to 4 s each on 4 vCPUs, summing to 64 s.", "Its runs, timed or not, include those on the perfect crystal, and the semilocal search for the defect's structures."]}}